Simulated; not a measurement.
{"material": "amorphous As₁₉Ge₉S₇₂", "family": "infrared chalcogenide glasses", "design": {"base": "S", "second": "As", "second_percent": 19, "third": "Ge", "third_percent": 9, "fourth": null, "fourth_percent": 0}, "nominal_atomic_percent": {"As": 19.0, "Ge": 9.0, "S": 72.0}, "method": "One cell of this glass, which learned potentials quenched from the melt and DFT then relaxed. One cell's values scatter about the glass's. The melts were cooled under a load, which was chosen to bring six trial glasses near their measured densities. So fast a quench leaves more disorder than a real glass has, and the composition may really crystallise or unmix. VASP then calculated the cells in r²SCAN+rVV10 at one k-point, without spin. A cell counts as relaxed if no force is over 0.15 eV/Å. A learned potential proposes how the ions follow a strain or a field, and directions in which it slides are pinned. That can leave one cell's modulus a fifth too high. The moduli are Voigt's averages, an upper bound. Neighbours are counted within 0.4 Å of the sum of their covalent radii but not across four-membered rings, and their means are over the atoms. The mean bond length averages each kind of bond's median. The formation energy is from the elements' crystals and molecules, whose runs had their own cutoff and k-meshes, with no correction. The electrons' responses are plain r²SCAN's. The spectrum is of independent electrons on a finer mesh, with the empty bands raised by HSE06's shift. Tauc's line is fitted where α is 100,000 to 400,000 per cm. The index is at 1550 nm, from that spectrum alone. The index leaves out the defects' absorption, below the Tauc gap or under 0.25 eV in r²SCAN. A nearly gapless cell's index can be a fifth from the others'.", "check_against_measurements": {"summary": "Against measurements on chalcogenide films and glasses, this method's mean error, and its root-mean-square error in a change, were: density 3% low and 4% (32 cases, and 1 with no value); Young's modulus 14% low and 20% (32 cases); index 7% high and 11% (18 cases); dielectric constant κ 4% high and 24% (8 cases, and 2 with no value); Tauc gap 22% low and 29% (27 cases). Over amorphous materials of all sorts, they were 1% high and 2% for 50 bond lengths, and 1% high and 13% for 53 coordination numbers. Between like materials the Tauc gap did no better than predicting no change. There were too few cases to judge dielectric constant κ. No formation energy or thermal conductivity was compared.", "properties": {"density": {"bar": "met", "least_change_taken_as_resolved": "10%"}, "Young's modulus": {"bar": "missed, with an error in a change of 20%, against a bar of 13% and 44% for predicting no change", "least_change_taken_as_resolved": "22%"}, "refractive index": {"bar": "missed, with an error in a change of 11%, against a bar of 3.5% and 22% for predicting no change", "least_change_taken_as_resolved": "13%"}, "mean bond length": {"bar": "missed, with an error in a change of 2.7% among films, against a bar of 2% and 22% for predicting no change", "least_change_taken_as_resolved": "4%"}, "mean coordination number": {"bar": "missed, with an error in a change of 13% (15% among films), against a bar of 10% and 69% for predicting no change", "least_change_taken_as_resolved": "17%"}}, "failed": {"Tauc gap, between like materials": "an error in a change of 29%, against a bar of 9% and 24% for predicting no change"}}, "atoms_in_the_cell": {"As": 18, "Ge": 9, "S": 70}, "density_g_per_cm3": 2.695, "youngs_modulus_gpa": 10.966, "mean_coordination": 2.371, "mean_bond_length_angstrom": 2.221, "formation_energy_ev_per_atom": -0.093, "bulk_modulus_gpa": 9.732, "shear_modulus_gpa": 4.178, "failures": [], "structure_from_the_learned_potential": {"cubic_cell_side_angstrom": 13.691, "positions_angstrom": {"As": [[7.163, 11.35, 11.244], [12.556, 9.552, 5.144], [13.035, 13.184, 7.937], [2.85, 5.654, 7.139], [11.702, 3.863, 4.31], [4.28, 8.481, 3.315], [8.875, 1.592, 2.416], [10.617, 11.873, 10.288], [4.078, 12.216, 12.876], [9.721, 9.71, 7.296], [1.563, 6.349, 10.009], [11.914, 13.01, 1.946], [11.928, 1.707, 10.163], [7.595, 7.004, 4.151], [9.604, 2.894, 7.505], [4.628, 2.499, 4.979], [1.165, 2.69, 5.705], [6.705, 6.268, 11.629]], "Ge": [[2.362, 10.373, 4.874], [12.695, 10.236, 1.041], [3.516, 3.3, 0.302], [7.1, 0.045, 4.986], [12.621, 7.402, 7.632], [9.202, 4.312, 10.185], [1.217, 2.282, 2.73], [4.596, 9.007, 12.281], [4.581, 3.365, 11.262]], "S": [[0.322, 11.129, 4.334], [8.79, 13.636, 0.862], [4.835, 1.667, 9.83], [2.888, 1.516, 1.477], [6.602, 1.791, 2.521], [13.271, 1.697, 8.323], [2.718, 7.509, 8.453], [5.959, 13.603, 3.059], [2.702, 8.174, 4.976], [1.723, 4.065, 3.928], [10.806, 13.176, 8.437], [9.822, 6.758, 0.709], [13.334, 5.591, 6.498], [2.508, 3.657, 12.043], [13.133, 0.092, 11.292], [5.125, 5.27, 7.081], [2.79, 0.2, 12.038], [9.205, 0.386, 4.323], [7.897, 2.953, 9.004], [0.154, 12.412, 9.899], [13.052, 2.402, 1.454], [5.13, 4.767, 5.107], [11.6, 4.463, 12.159], [6.839, 6.352, 2.068], [0.935, 0.826, 4.378], [8.59, 6.436, 10.329], [1.936, 4.432, 8.847], [3.572, 10.679, 11.276], [6.186, 8.733, 4.546], [0.485, 8.779, 1.959], [5.728, 9.709, 0.464], [8.617, 10.709, 12.931], [4.457, 10.609, 7.5], [8.542, 12.868, 10.339], [13.677, 12.215, 0.742], [13.594, 7.086, 0.94], [9.406, 4.094, 4.293], [10.954, 4.236, 8.811], [8.398, 5.35, 1.199], [10.693, 0.03, 0.126], [6.302, 1.674, 6.272], [3.793, 10.712, 3.19], [0.066, 9.213, 7.044], [10.46, 9.783, 9.446], [7.631, 9.093, 0.054], [13.489, 7.831, 12.735], [5.925, 11.993, 7.712], [10.59, 7.345, 2.54], [8.929, 4.643, 6.193], [3.017, 7.56, 12.914], [2.774, 11.542, 6.747], [6.033, 8.25, 10.76], [12.499, 5.952, 4.647], [10.479, 7.605, 6.993], [4.407, 6.357, 0.234], [11.905, 9.142, 12.913], [7.276, 11.833, 6.156], [3.162, 2.351, 6.697], [10.99, 10.934, 2.246], [11.929, 4.021, 2.054], [9.175, 8.517, 3.447], [13.024, 6.917, 9.731], [5.584, 2.955, 13.234], [6.076, 13.045, 12.265], [3.103, 0.558, 10.052], [5.322, 5.154, 10.207], [9.795, 3.481, 12.204], [13.031, 3.04, 11.675], [11.058, 11.026, 5.97], [3.398, 5.197, 1.548]]}}, "structure_relaxed_by_dft": {"cubic_cell_side_angstrom": 13.779, "positions_angstrom": {"As": [[7.214, 11.329, 11.095], [12.642, 9.636, 5.09], [13.324, 13.47, 8.411], [2.888, 5.708, 7.162], [11.683, 3.815, 4.263], [4.424, 8.475, 3.373], [8.911, 1.428, 2.506], [10.636, 12.147, 10.292], [4.415, 12.386, 12.985], [10.071, 10.01, 7.499], [1.643, 6.516, 10.03], [11.98, 12.945, 1.784], [12.142, 2.011, 10.514], [7.744, 7.025, 4.252], [9.811, 2.952, 7.591], [4.588, 2.519, 5.009], [1.091, 2.702, 5.71], [6.708, 6.249, 11.674]], "Ge": [[2.39, 10.41, 4.771], [12.734, 10.11, 0.946], [3.458, 3.28, 0.291], [6.978, 0.006, 5.039], [12.729, 7.438, 7.599], [9.19, 4.356, 10.25], [1.163, 2.242, 2.718], [4.714, 9.074, 12.533], [4.52, 3.346, 11.319]], "S": [[0.36, 11.122, 4.142], [8.85, 13.452, 1.063], [4.737, 1.72, 9.804], [2.855, 1.486, 1.48], [6.648, 1.809, 2.564], [13.588, 1.873, 8.692], [2.797, 7.616, 8.437], [5.891, 13.744, 3.066], [2.726, 8.209, 4.898], [1.582, 4.062, 3.908], [11.037, 13.556, 8.556], [9.706, 6.693, 0.769], [13.26, 5.519, 6.526], [2.46, 3.694, 12.114], [13.447, 0.596, 11.769], [5.152, 5.262, 7.097], [2.984, 0.198, 12.183], [9.122, 0.282, 4.45], [8.067, 2.841, 9.057], [13.677, 12.72, 10.578], [13.077, 2.35, 1.444], [5.144, 4.761, 5.127], [11.463, 4.882, 12.233], [6.819, 6.343, 2.256], [0.943, 0.811, 4.404], [8.503, 6.477, 10.289], [1.993, 4.556, 8.935], [3.659, 10.771, 11.566], [6.132, 8.456, 4.895], [0.397, 8.684, 1.961], [6.067, 9.73, 0.471], [8.779, 10.914, 12.746], [4.287, 10.717, 7.558], [8.471, 12.483, 9.634], [13.734, 12.078, 0.587], [13.665, 6.965, 0.923], [9.376, 3.998, 4.408], [11.012, 4.351, 8.976], [8.36, 5.281, 1.426], [10.622, 13.769, 0.099], [6.251, 1.688, 6.317], [3.981, 10.722, 3.222], [0.166, 9.156, 6.893], [11.212, 10.115, 9.443], [7.934, 9.233, 13.549], [13.59, 7.673, 12.804], [5.749, 12.098, 7.753], [10.532, 7.439, 2.496], [9.205, 4.732, 6.286], [3.095, 7.715, 13.288], [2.651, 11.6, 6.661], [5.871, 8.185, 10.854], [12.381, 5.926, 4.692], [10.577, 7.839, 7.081], [4.451, 6.273, 0.185], [11.974, 8.967, 12.929], [7.113, 11.882, 6.214], [3.1, 2.478, 6.724], [10.997, 10.901, 2.075], [12.007, 4.006, 2.007], [9.101, 8.649, 3.359], [13.183, 7.084, 9.725], [5.514, 2.876, 13.282], [6.254, 13.186, 11.928], [3.155, 0.429, 10.179], [5.503, 4.983, 10.212], [9.785, 3.719, 12.351], [13.074, 3.627, 11.814], [11.312, 11.223, 6.004], [3.47, 5.153, 1.574]]}}, "run_times": ["melt and quench on a learned NEP in LAMMPS, and an anneal on PET-MAD-S 1.6, 6 runs (97 to 103 atoms): 1,032 to 1,153 s each on 4 vCPUs (AMD EPYC).", "r²SCAN+rVV10 relaxation in VASP, 6 runs (97 to 103 atoms): 446 to 1,029 s each on 16 vCPUs (AMD EPYC, Intel Xeon).", "r²SCAN response to a field in VASP, with no result: 94 s on 16 vCPUs (AMD EPYC).", "r²SCAN+rVV10 elastic constants in VASP, 5 runs (97 to 103 atoms): 625 to 1,144 s each on 16 vCPUs (AMD EPYC).", "HSE06 levels in VASP, 4 runs (97 to 103 atoms): 158 to 1,031 s each on 16 vCPUs (AMD EPYC, Intel Xeon).", "r²SCAN optical spectrum in VASP, 4 runs (97 to 103 atoms): 455 to 755 s each on 16 vCPUs (AMD EPYC, Intel Xeon).", "r²SCAN response to a field in VASP, 3 runs (97 to 103 atoms): 1,241 to 2,717 s each on 16 vCPUs (AMD EPYC, Intel Xeon).", "r²SCAN+rVV10 force constants in VASP, 3 runs (97 to 103 atoms): 491 to 656 s each on 16 vCPUs (AMD EPYC).", "r²SCAN+rVV10 elastic constants in VASP, with no result: 893 s on 16 vCPUs (AMD EPYC)."]}